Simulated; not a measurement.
{"layers_of": "Al(CH3)", "formula": "AlCH3", "series": "Only the coverage changes.", "face": "RuAl(100)", "about": "Part of a network of reactions for the thermal atomic layer deposition of RuAl on itself. The slab was cut from the crystal at rev-vdW-DF2's lattice (a = 2.993 Å), and is 8.8 Å thick, with its lowest 57% of atoms held and Al outermost. In rev-vdW-DF2 it had the lowest surface energy of 8 endings of 5 low-index faces that aren't polar, each in its smallest cell, at chemical potentials midway between those of the film's equilibria with its two neighbouring solids. In rev-vdW-DF2's tests of this slab with Cl, CO and an adatom, a finer k-mesh than the energies' moved an energy of adsorption by up to 0.02 eV (0.9%), a wider cell (where the site was the same) by 0.02 eV (0.9%), and more held layers by 0.02 eV (1.2%), where the percentages are of those energies' mean size.", "method": "Plane-wave PAW DFT in our DFT code. rev-vdW-DF2 made the structures and vibrations, from starts that learned potentials proposed, and r²SCAN+rVV10, optB88-vdW and RPBE are single points on those structures. optB88-vdW is close kin to rev-vdW-DF2, so their agreement shows little. RPBE has no dispersion, so it binds large fragments too weakly, to the slab and to each other. A star marks what is adsorbed. Energies are electronic, with no zero-point energy unless they say so. PET-MAD ran with D3 dispersion. The slab is Al48Ru36, with its lowest 48 atoms held, in a cell of 1.07 nm² by 27.5 Å, with a dipole correction. Its k-mesh is 2×2 shifted for structures and 3×3 for energies, which are extrapolated from a Gaussian smearing of 0.2 eV. Each energy had a search for lower electronic states. rev-vdW-DF2's also tested for a magnet, and the other methods have spin only where it found one. Each layer is the lowest that was found with every copy whole and touching the slab, and with no atom of the slab over about 1.8 Å from its site. It has to repeat with the cell, so an order that doesn't fit is missed. Copies may not come within bonding distance, of about 1.25 single bonds, except by metal, Si or B atoms, or as bare P. Nothing here tests a layer against breaking up, or against a compound of the film.", "known_errors": ["Against 9 binding energies of H, O and small molecules on Ru, Rh and Ir, derived from measurements, the mean absolute error was 0.33 eV (29% of the mean size) in rev-vdW-DF2, 0.49 (43%) in r²SCAN+rVV10, 0.33 (29%) in optB88-vdW and 0.29 (25%) in RPBE. In rev-vdW-DF2, all of them were too strong. RPBE's error is mostly that of NH₃ and two alkanes, which it binds too weakly or not at all. In rev-vdW-DF2, 7 differences between them of over 0.2 eV (0.61 on average) were 25% off, and 100% had the right sign. So rev-vdW-DF2 missed our pass mark (0.2 eV and 25%, with differences under 50% off and 85% right in sign). Trends between faces are barely tested. No measured case had a halogen, a precursor or a large ligand, or was on Mo or a compound.", "Against the 7 densest layers seen in vacuum on Ru and Rh, the mean absolute error was 0.10 of a layer (17% of the mean size) in rev-vdW-DF2, 0.14 (23%) in r²SCAN+rVV10, 0.10 (17%) in optB88-vdW and 0.08 (14%) in RPBE. Ours end where one more molecule binds by under 30 kT, partly at assumed temperatures, and Cl's and Br's were 56% and 31% too dense in rev-vdW-DF2, though slow sticking may limit the measured ones. Against 2 measured falls of binding with coverage on Ru, the mean absolute error was 0.18 eV (41% of the mean size) in rev-vdW-DF2, 0.15 (34%) in r²SCAN+rVV10, 0.18 (40%) in optB88-vdW and 0.07 (16%) in RPBE. So rev-vdW-DF2 met our pass mark (20% in the layers, and 0.2 eV and 50% in the falls). No measured case was of a large ligand, or on Mo or a compound.", "For 42 random fragments and faces, a search twice as long from another seed differed by 0.010 eV a copy on average over 216 counts (4% of their mean change with coverage), and 0.24 at worst, where no atom of the slab had moved by over 0.8 Å. Where one had, it was 0.037 eV a copy on average over 69 counts (11% of their mean change with coverage), and 0.23 at worst.", "In 54 random cases with no spin in the narrower cells, VASP's r²SCAN+rVV10 gave the changes in a copy's mean energy with coverage within 0.011 eV of this program's on average (2.4% of their mean size), and 0.05 eV at worst."], "search": "At each count the learned potential PET-MAD began 64 to 96 relaxations, of ordered and random arrangements and of changes to the lowest. Another learned potential also ranked the lowest, with short anneals. DFT relaxed up to 7 of each count, and a lower one may exist.", "reaction": "Al(solid) + CH4(g) → Al(CH3)* + 0.5 H2(g)", "how_to_read": "A further copy's energy is the mean for those added since the row before. Structures have z from the clean slab's highest atom, and leave out H. Distances between copies leave out H. Only the last listed copy vibrates, with everything else still, and it needn't be a typical one.", "clean_face_in_rev-vdW-DF2": {"sides_Å": [[10.79, 0.0], [-4.15, 9.96]], "repeats_of_its_smallest_cell": 12, "work_function_eV": 3.36, "highest_atoms_Å": "Ru 2.91 7.06 -1.26; Ru 5.40 5.40 -1.26; Ru 7.89 3.74 -1.26; Ru -1.25 6.23 -1.26; Ru 1.25 4.57 -1.26; Ru 3.74 2.91 -1.26; Ru 6.23 1.25 -1.26; Ru 4.57 9.55 -1.26; Ru -0.42 2.08 -1.26; Ru 2.08 0.42 -1.26; Ru 0.42 8.72 -1.26; Ru 7.06 7.89 -1.26; Al 2.49 9.13 0.00; Al 4.98 7.47 0.00; Al 7.47 5.81 0.00; Al -1.66 8.30 0.00; Al 0.83 6.64 0.00; Al 3.32 4.98 0.00; Al 5.81 3.32 0.00; Al 8.30 1.66 0.00; Al -0.83 4.15 0.00; Al 1.66 2.49 0.00; Al 4.15 0.83 0.00; Al 0.00 0.00 0.00"}, "layers": [{"copies": 1, "per_nm²": 0.9, "each_further_copy_eV": {"rev-vdW-DF2": 1.08, "r²SCAN+rVV10": 1.31, "optB88-vdW": 1.0, "RPBE": 1.39, "range": "0.39 eV, 33% of their mean size (0.31 eV without RPBE)", "signs": "agree"}, "in_rev-vdW-DF2": {"copies_by_their_bonds": {"Al to 4 Al and 1 Ru; C to 1 Al": 1}, "bonds_to_the_slab_Å": {"Al–Al": "2.71 to 2.78", "Al–Ru": "3.11", "C–Al": "2.29"}, "mean_bader_charge_e": -0.54, "work_function_eV": 3.7, "largest_move_of_a_slab_atom_Å": 0.15, "the_last_copy's_wavenumbers_cm-1": "88 115 131 168 179 228 416 556 638 1204 1364 1397 2797 2941 3002", "structure_Å": "Al -1.29 6.21 1.83; C -0.80 4.21 2.44"}}, {"copies": 2, "per_nm²": 1.9, "each_further_copy_eV": {"rev-vdW-DF2": -0.3, "r²SCAN+rVV10": -0.47, "optB88-vdW": -0.39, "RPBE": -0.11, "range": "0.36 eV, 113% of their mean size (0.17 eV without RPBE)", "signs": "agree"}, "mean_of_all_copies_eV": {"rev-vdW-DF2": 0.39, "r²SCAN+rVV10": 0.42, "optB88-vdW": 0.3, "RPBE": 0.64}, "in_rev-vdW-DF2": {"copies_by_their_bonds": {"Al to 4 Al and 1 Ru": 2}, "bonds_to_the_slab_Å": {"Al–Al": "2.63 to 2.95", "Al–Ru": "2.90"}, "to_the_nearest_other_copy_Å": "2.51", "contacts_of_bonding_length_between_copies": {"Al–Al": 1}, "work_function_eV": 3.79, "largest_move_of_a_slab_atom_Å": 0.24, "the_last_copy's_wavenumbers_cm-1": "68 70 98 186 196 249 593 619 629 1167 1385 1392 2919 2987 2999", "structure_Å": "Al -0.55 1.88 1.78; C 0.24 3.08 3.17; Al 4.70 9.75 1.78; C 3.89 8.56 3.17"}}, {"copies": 3, "per_nm²": 2.8, "each_further_copy_eV": {"rev-vdW-DF2": 0.24, "r²SCAN+rVV10": 0.22, "optB88-vdW": 0.19, "RPBE": 0.61, "range": "0.42 eV, 133% of their mean size (0.05 eV without RPBE)", "signs": "agree"}, "mean_of_all_copies_eV": {"rev-vdW-DF2": 0.34, "r²SCAN+rVV10": 0.35, "optB88-vdW": 0.27, "RPBE": 0.63}, "in_rev-vdW-DF2": {"copies_by_their_bonds": {"Al to 4 Al and 1 Ru": 2, "Al to 4 Al and 1 Ru; C to 1 Al": 1}, "bonds_to_the_slab_Å": {"Al–Al": "2.60 to 3.16", "Al–Ru": "2.76 to 3.10", "C–Al": "2.36"}, "to_the_nearest_other_copy_Å": "2.60", "contacts_of_bonding_length_between_copies": {"Al–Al": 2}, "work_function_eV": 3.71, "largest_move_of_a_slab_atom_Å": 0.17, "the_last_copy_is_bonded": "Al to 4 Al and 1 Ru", "the_last_copy's_wavenumbers_cm-1": "50 71 85 156 190 216 600 624 625 1164 1388 1393 2921 2991 3000", "structure_Å": "Al 1.46 4.97 1.89; C 0.51 4.00 3.34; Al 2.98 7.07 1.63; C 4.88 7.46 2.45; Al 4.92 -1.53 1.87; C 3.65 -0.99 3.31"}}, {"copies": 4, "per_nm²": 3.7, "each_further_copy_eV": {"rev-vdW-DF2": 0.27, "r²SCAN+rVV10": 0.27, "optB88-vdW": 0.24, "RPBE": 0.71, "range": "0.47 eV, 126% of their mean size (0.03 eV without RPBE)", "signs": "agree"}, "mean_of_all_copies_eV": {"rev-vdW-DF2": 0.32, "r²SCAN+rVV10": 0.33, "optB88-vdW": 0.26, "RPBE": 0.65}, "in_rev-vdW-DF2": {"copies_by_their_bonds": {"Al to 4 Al": 2, "Al to 4 Al and 1 Ru; C to 1 Al": 2}, "bonds_to_the_slab_Å": {"Al–Al": "2.66 to 3.10", "Al–Ru": "2.87", "C–Al": "2.39"}, "to_the_nearest_other_copy_Å": "2.68", "contacts_of_bonding_length_between_copies": {"Al–Al": 4}, "mean_bader_charge_e": -0.2, "work_function_eV": 3.67, "largest_move_of_a_slab_atom_Å": 0.12, "the_last_copy_is_bonded": "Al to 4 Al and 1 Ru; C to 1 Al", "the_last_copy's_wavenumbers_cm-1": "85 142 165 186 227 265 464 555 625 1204 1357 1399 2809 2935 3003", "structure_Å": "Al -0.64 1.78 1.90; C 0.37 2.69 3.37; Al 4.48 9.54 1.69; C 4.97 7.66 2.49; Al 7.70 3.41 1.90; C 8.13 4.69 3.38; Al 6.25 1.17 1.69; C 4.32 0.89 2.48"}}, {"copies": 5, "per_nm²": 4.7, "each_further_copy_eV": {"rev-vdW-DF2": -0.05, "r²SCAN+rVV10": 0.0, "optB88-vdW": -0.19, "RPBE": 0.11, "range": "0.30 eV, of values near zero (0.19 eV without RPBE)", "signs": "differ, but only by RPBE's"}, "mean_of_all_copies_eV": {"rev-vdW-DF2": 0.25, "r²SCAN+rVV10": 0.27, "optB88-vdW": 0.17, "RPBE": 0.54}, "in_rev-vdW-DF2": {"copies_by_their_bonds": {"Al to 4 Al and 1 Ru": 4, "Al to 4 Al": 1}, "bonds_to_the_slab_Å": {"Al–Al": "2.63 to 2.95", "Al–Ru": "2.92 to 2.98"}, "to_the_nearest_other_copy_Å": "2.73 to 2.85", "contacts_of_bonding_length_between_copies": {"Al–Al": 5}, "mean_bader_charge_e": -0.04, "work_function_eV": 4.12, "largest_move_of_a_slab_atom_Å": 0.18, "the_last_copy_is_bonded": "Al to 4 Al and 1 Ru", "the_last_copy's_wavenumbers_cm-1": "73 81 107 180 194 207 573 590 645 1152 1387 1394 2910 2979 2994", "structure_Å": "Al 8.88 -0.35 1.79; C 7.38 -0.67 3.09; Al 7.87 3.73 2.09; C 7.95 3.75 4.08; Al 10.18 2.05 1.76; C 11.56 2.48 3.15; Al 5.58 5.40 1.76; C 4.15 5.03 3.11; Al 11.04 -2.15 1.80; C 12.54 -1.83 3.09"}}, {"copies": 6, "per_nm²": 5.6, "each_further_copy_eV": {"rev-vdW-DF2": 0.51, "r²SCAN+rVV10": 0.52, "optB88-vdW": 0.45, "RPBE": 0.98, "range": "0.53 eV, 86% of their mean size (0.07 eV without RPBE)", "signs": "agree"}, "mean_of_all_copies_eV": {"rev-vdW-DF2": 0.29, "r²SCAN+rVV10": 0.31, "optB88-vdW": 0.22, "RPBE": 0.61}, "in_rev-vdW-DF2": {"copies_by_their_bonds": {"Al to 4 Al and 1 Ru": 3, "Al to 4 Al": 2, "Al to 4 Al and 1 Ru; C to 1 Al": 1}, "bonds_to_the_slab_Å": {"Al–Al": "2.63 to 3.06", "Al–Ru": "2.85 to 3.03", "C–Al": "2.42"}, "to_the_nearest_other_copy_Å": "2.66 to 2.81", "contacts_of_bonding_length_between_copies": {"Al–Al": 7}, "mean_bader_charge_e": -0.09, "work_function_eV": 4.11, "largest_move_of_a_slab_atom_Å": 0.16, "the_last_copy_is_bonded": "Al to 4 Al", "the_last_copy's_wavenumbers_cm-1": "79 92 120 144 159 180 573 606 622 1148 1390 1394 2913 2988 2996", "structure_Å": "Al -2.92 3.79 1.66; C -1.04 4.06 2.50; Al 6.41 1.44 2.06; C 5.94 0.97 3.94; Al 3.89 3.03 1.77; C 2.73 2.49 3.30; Al 3.07 7.15 1.78; C 1.74 6.69 3.20; Al 4.44 9.43 1.75; C 5.84 9.92 3.10; Al 5.46 5.33 2.11; C 5.46 5.57 4.09"}}, {"copies": 7, "per_nm²": 6.5, "each_further_copy_eV": {"rev-vdW-DF2": -0.05, "r²SCAN+rVV10": 0.0, "optB88-vdW": -0.15, "RPBE": 0.37, "range": "0.52 eV, 365% of their mean size (0.15 eV without RPBE)", "signs": "differ, but only by RPBE's"}, "mean_of_all_copies_eV": {"rev-vdW-DF2": 0.24, "r²SCAN+rVV10": 0.26, "optB88-vdW": 0.17, "RPBE": 0.58}, "in_rev-vdW-DF2": {"copies_by_their_bonds": {"Al to 4 Al and 1 Ru": 4, "Al to 4 Al": 3}, "bonds_to_the_slab_Å": {"Al–Al": "2.63 to 2.90", "Al–Ru": "2.88 to 2.89"}, "to_the_nearest_other_copy_Å": "2.71 to 2.91", "contacts_of_bonding_length_between_copies": {"Al–Al": 8}, "mean_bader_charge_e": -0.01, "work_function_eV": 4.33, "largest_move_of_a_slab_atom_Å": 0.14, "the_last_copy_is_bonded": "Al to 4 Al and 1 Ru", "the_last_copy's_wavenumbers_cm-1": "92 107 111 184 189 213 580 597 640 1154 1390 1394 2914 2980 3014", "structure_Å": "Al 4.73 9.54 1.73; C 3.26 9.39 3.09; Al 7.88 3.74 2.03; C 7.96 3.75 4.03; Al -3.91 7.89 1.74; C -2.45 8.04 3.11; Al 1.31 4.41 1.74; C 0.89 5.77 3.14; Al -0.49 2.12 2.02; C 0.00 1.82 3.94; Al 5.46 5.35 2.02; C 4.93 5.67 3.92; Al 3.66 3.06 1.74; C 4.08 1.70 3.14"}}, {"copies": 9, "per_nm²": 8.4, "each_further_copy_eV": {"rev-vdW-DF2": 0.89, "r²SCAN+rVV10": 1.0, "optB88-vdW": 0.82, "RPBE": 1.53, "range": "0.71 eV, 67% of their mean size (0.18 eV without RPBE)", "signs": "agree"}, "mean_of_all_copies_eV": {"rev-vdW-DF2": 0.39, "r²SCAN+rVV10": 0.43, "optB88-vdW": 0.31, "RPBE": 0.79}, "in_rev-vdW-DF2": {"copies_by_their_bonds": {"Al to 4 Al and 1 Ru": 6, "Al to 4 Al": 3}, "bonds_to_the_slab_Å": {"Al–Al": "2.68 to 2.85", "Al–Ru": "2.89 to 2.97"}, "to_the_nearest_other_copy_Å": "2.91 to 2.92", "contacts_of_bonding_length_between_copies": {"Al–Al": 12}, "mean_bader_charge_e": 0.03, "work_function_eV": 4.67, "largest_move_of_a_slab_atom_Å": 0.17, "the_last_copy_is_bonded": "Al to 4 Al", "the_last_copy's_wavenumbers_cm-1": "122 150 160 167 179 201 574 626 626 1154 1399 1401 2935 3011 3019", "structure_Å": "Al 4.51 -1.32 1.80; C 4.98 -0.63 3.62; Al -0.47 1.99 1.80; C -0.01 2.69 3.62; Al 5.34 5.32 1.80; C 5.81 6.01 3.62; Al 7.94 3.82 1.75; C 7.41 3.03 3.51; Al 2.96 7.14 1.75; C 2.44 6.35 3.51; Al -2.02 10.46 1.75; C -2.55 9.67 3.51; Al 3.73 2.90 2.12; C 3.71 2.88 4.12; Al -1.25 6.22 2.12; C -1.27 6.19 4.11; Al 8.71 -0.42 2.12; C 8.70 -0.45 4.11"}}, {"copies": 10, "per_nm²": 9.3, "each_further_copy_eV": {"rev-vdW-DF2": 1.3, "r²SCAN+rVV10": 1.08, "optB88-vdW": 1.32, "RPBE": 2.22, "range": "1.14 eV, 77% of their mean size (0.24 eV without RPBE)", "signs": "agree"}, "mean_of_all_copies_eV": {"rev-vdW-DF2": 0.48, "r²SCAN+rVV10": 0.49, "optB88-vdW": 0.41, "RPBE": 0.93}, "in_rev-vdW-DF2": {"copies_by_their_bonds": {"Al to 4 Al": 7, "Al to 4 Al and 1 Ru": 3}, "bonds_to_the_slab_Å": {"Al–Al": "2.62 to 2.93", "Al–Ru": "2.84 to 3.16"}, "to_the_nearest_other_copy_Å": "2.76 to 2.91", "contacts_of_bonding_length_between_copies": {"Al–Al": 13}, "mean_bader_charge_e": 0.0, "work_function_eV": 4.59, "largest_move_of_a_slab_atom_Å": 0.17, "the_last_copy_is_bonded": "Al to 4 Al and 1 Ru", "the_last_copy's_wavenumbers_cm-1": "136 177 193 213 260 351 602 626 662 1149 1395 1398 2972 3058 3069", "structure_Å": "Al -1.25 6.04 1.70; C -1.88 6.78 3.42; Al 6.23 1.17 1.98; C 6.03 0.75 3.92; Al 3.78 2.90 1.97; C 3.73 3.29 3.93; Al 4.49 9.53 1.89; C 5.17 9.18 3.73; Al 5.40 5.48 2.00; C 5.59 5.88 3.94; Al 1.15 4.73 2.07; C 0.67 4.80 4.02; Al 2.96 7.08 1.91; C 2.33 7.40 3.78; Al 7.83 3.74 1.97; C 7.88 3.34 3.94; Al -0.32 1.91 2.08; C 0.16 1.84 4.03; Al -2.07 10.56 1.70; C -1.44 9.82 3.43"}}, {"copies": 12, "per_nm²": 11.2, "each_further_copy_eV": {"rev-vdW-DF2": 2.18, "r²SCAN+rVV10": 2.33, "optB88-vdW": 2.13, "RPBE": 3.13, "range": "1.00 eV, 41% of their mean size (0.20 eV without RPBE)", "signs": "agree"}, "mean_of_all_copies_eV": {"rev-vdW-DF2": 0.76, "r²SCAN+rVV10": 0.8, "optB88-vdW": 0.7, "RPBE": 1.3}, "in_rev-vdW-DF2": {"copies_by_their_bonds": {"Al to 4 Al": 6, "Al to 4 Al and 1 Ru": 3, "Al to 2 Al": 2, "no bond to the slab": 1}, "bonds_to_the_slab_Å": {"Al–Al": "2.62 to 3.00", "Al–Ru": "2.67 to 2.98"}, "to_the_nearest_other_copy_Å": "2.58 to 3.02", "contacts_of_bonding_length_between_copies": {"Al–Al": 19}, "work_function_eV": 4.48, "largest_move_of_a_slab_atom_Å": 0.19, "the_last_copy_is_bonded": "Al to 4 Al", "the_last_copy's_wavenumbers_cm-1": "131 159 190 283 296 475 546 634 647 1150 1420 1436 3005 3084 3100", "structure_Å": "Al 0.87 4.80 1.84; C 1.50 4.38 3.68; Al 1.05 9.51 3.06; C 1.32 10.05 5.01; Al 2.87 7.05 1.89; C 2.58 7.22 3.85; Al -0.36 1.92 1.94; C -0.67 2.29 3.87; Al 4.50 9.59 2.00; C 4.54 9.60 4.00; Al 7.33 7.71 1.75; C 7.09 7.76 3.70; Al -2.01 5.18 2.54; C -2.24 4.84 4.53; Al -0.48 7.47 2.50; C -0.53 7.33 4.56; Al 3.76 2.89 1.92; C 4.12 2.62 3.86; Al 2.07 0.42 2.04; C 1.96 0.47 4.05; Al 6.30 1.32 1.54; C 7.08 2.64 2.83; Al 5.22 5.49 2.03; C 5.22 5.41 4.04"}}], "denser_layers": "With 13 copies PET-MAD's relaxations left no such layer: a copy broke up (31 starts); a copy rose out of contact with the slab (1 start). DFT didn't try that count. So the last row is where the search ended, and a real layer may saturate before or after it.", "unevenness": "In rev-vdW-DF2 these counts lie above patches of a thinner and a denser layer: 2 (0.30 eV a cell), 3 (0.30 eV a cell), 4 (0.32 eV a cell), 6 (0.29 eV a cell). Either the copies gather into islands, or the cell or the search missed a lower arrangement.", "lower_structures": ["In rev-vdW-DF2, with 12 in the cell, a start in which a copy broke up ended 1.22 eV a cell lower, so that layer is at best metastable."], "whether_the_methods_agree_on_further_copies": {"margin_eV": 0.05, "on_each_member's_sign": {"agree": 8, "disagree": 2}, "on_each_pair's_order": {"agree": 41, "disagree": 2, "too_close_to_tell": 2}}, "run_times": ["a search for a fragment's layers with the learned potential PET-MAD (154 atoms): 3,393 s on 16 vCPUs (AMD EPYC).", "anneals by molecular dynamics, and relaxations with a learned potential, and not DFT, 10 runs (89 to 144 atoms): 91 to 184 s each on one shared H100.", "relaxations with a learned potential, and not DFT, 10 runs (89 to 144 atoms): 1 to 3 s each on one shared H100.", "rev-vdW-DF2 relaxation of a slab in our DFT code, 46 runs (84 to 144 atoms): 28 to 410 s each on 16 vCPUs (AMD EPYC).", "rev-vdW-DF2 single point on a slab in our DFT code, with a search for lower electronic states, 12 runs (84 to 144 atoms): 16 to 456 s each on 16 vCPUs (AMD EPYC, Intel Xeon).", "r²SCAN+rVV10 single point on a slab in our DFT code, with a search for lower electronic states, 11 runs (84 to 144 atoms): 105 to 214 s each on 16 vCPUs (AMD EPYC).", "optB88-vdW single point on a slab in our DFT code, with a search for lower electronic states, 11 runs (84 to 144 atoms): 30 to 74 s each on 16 vCPUs (AMD EPYC).", "RPBE single point on a slab in our DFT code, with a search for lower electronic states, 11 runs (84 to 144 atoms): 25 to 54 s each on 16 vCPUs (AMD EPYC).", "rev-vdW-DF2 force constants of an adsorbate by finite differences in our DFT code, 10 runs (89 to 144 atoms): 435 to 600 s each on 16 vCPUs (AMD EPYC)."]}